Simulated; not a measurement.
{"formula": "Li2BaSiS4", "space_group": "I-42m", "property": "band gap", "method": {"name": "HSE06, without phonons or spin–orbit coupling, but for the values that name the coupling", "program": "dft", "known_error": "In our tests on 150 semiconductors to which it gave 1 to 4 eV, HSE06 missed the measured gap by 0.3 eV on average, and was up to about 1 eV too narrow in ionic ones."}, "notes": ["Coordinates of k are in the reciprocal axes of the conventional cell."], "values": {"band_gap_eV": 3.71, "gap_type": "direct", "valence_top_at": "zone-boundary point k = (0, 0, 1)", "conduction_bottom_at": "zone-boundary point k = (0, 0, 1)", "least_direct_gap_eV": 3.71, "band_gap_with_spin_orbit_eV": 3.71}, "structure": {"cell": {"a": 6.603, "c": 8.078}, "sites": [["Li", "4d", 0, 0.5, 0.25], ["Ba", "2a", 0, 0, 0], ["Si", "2b", 0, 0, 0.5], ["S", "8i", 0.1863, 0.1863, 0.3471]], "relaxed_in": "r²SCAN", "starting_structure": "a calculated one, made by putting other elements into a structure from the Materials Project or the Crystallography Open Database and relaxing it with the learned potential PET-OMat"}, "ground_state": {"method": "r²SCAN", "program": "dft", "energy_above_hull_meV_per_atom": 0, "band_gap_eV": 3.12, "magnetic_order": "none"}, "notes_on_the_results": {"notes": ["Spin–orbit coupling doesn't change the gap in r²SCAN on this structure, and so is taken not to change HSE06's."]}, "run_times": {"this_property": ["HSE06 single point with band energies (8 atoms, 3×3×3 k-mesh, bands at 4 k-points): 7 s on 16 vCPUs (AMD EPYC).", "r²SCAN+SOC single point with band energies (8 atoms, 75 k-points, with a search for the band edges over many further k-points): 13 s on 16 vCPUs (AMD EPYC).", "Together these used 5.3 vCPU-minutes.", "Of these, the runs added for a study of the band edges with spin–orbit coupling (methods run: r²SCAN+SOC) used 3.5 vCPU-minutes.", "A calculation may also rest on runs that weren't added for it."]}}